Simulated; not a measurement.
{"formula": "Si3N4", "space_group": "P31c", "property": "quasiparticle band gap", "method": {"name": "G₀W₀ from r²SCAN, without phonons or spin–orbit coupling", "program": "dft", "known_error": "In our tests on 11 crystals to which it gave over 7 eV, G₀W₀ from r²SCAN missed the measured band gap by 0.45 eV on average and by up to 0.9, and was too wide in all five oxides and too narrow in three of four fluorides."}, "notes": ["Excitons absorb light below this gap: by some tens of meV in a covalent semiconductor, by up to several tenths of an eV in an oxide, and by 1 to 4 eV where molecular ions or separate groups, such as NO₂⁻ or VO₄³⁻, hold them.", "The DFT code gives the quasiparticle levels, and our own scripts extrapolate them in plane waves and k-points and interpolate them onto a denser mesh of k-points."], "caution": "Some of these results are doubtful; see the notes after them.", "values": {"band_gap_eV": 7.01, "gap_type": "indirect, but nearly direct", "valence_top_at": "M", "conduction_bottom_at": "Γ", "least_direct_gap_eV": 7.08, "least_direct_gap_at": "Γ", "numerical_error_eV": 0.09, "quasiparticle_weight_at_valence_top": 0.81, "quasiparticle_weight_at_conduction_bottom": 0.85, "gap_between_the_same_states_in_r²SCAN_eV": 5.34, "gap_between_the_same_states_with_bare_exchange_eV": 13.8}, "measured": ["Measured: optical gap 5.6 eV (powder, diffuse reflectance edge)."], "structure": {"cell": {"a": 7.752, "c": 5.619}, "sites": [["Si", "6c", 0.082, 0.5125, 0], ["Si", "6c", 0.0863, 0.8328, 0.2922], ["N", "2a", 0, 0, 0.2928], ["N", "2b", "1/3", "2/3", 0.9445], ["N", "6c", 0.0034, 0.6852, 0.0386], ["N", "6c", 0.0455, 0.3902, 0.2727]], "relaxed_in": "r²SCAN", "starting_structure": "a calculated one from the Materials Project"}, "ground_state": {"method": "r²SCAN", "program": "dft", "energy_above_hull_meV_per_atom": 0, "band_gap_eV": 5.34, "magnetic_order": "none"}, "notes_on_the_results": {"notes": ["Other k-points, in another valley or along a flat band, lie so near an edge in energy that whether the gap is direct is too close to tell.", "On 24 k-points, with the screening and the empty bands cut off at 100 eV, G₀W₀'s gap is an unconverged 6.49 eV. Extrapolating the mesh, from 12 and 24 points, changes that by −0.01 eV. Extrapolating the basis, by runs with harder PAW files and cutoffs of up to 260 eV on a coarser mesh, and by a remainder that is fitted to higher cutoffs in small cells, changes it by +0.53 eV. The numerical error is about ±0.09 eV, mostly from the basis."]}, "run_times": {"this_property": ["G₀W₀@r²SCAN quasiparticle energies with their ground state, 4 runs (28 atoms): from 40 s (2 k-points, 728 bands, 100 eV screening cutoff) to 8.0 min (12 k-points, 728 bands, 100 eV screening cutoff) on 4 vCPUs, summing to 16 min.", "G₀W₀@r²SCAN quasiparticle energies with their ground state, 2 runs (28 atoms): 3.3 min (2 k-points, 2,848 bands, 260 eV screening cutoff) and 5.2 min (24 k-points, 728 bands, 100 eV screening cutoff) on 16 vCPUs (AMD EPYC).", "r²SCAN single point with band energies (28 atoms, 36 k-points, bands at 6 k-points): 21 s on 4 vCPUs (AMD EPYC).", "Together these used 3.3 vCPU-hours."]}}